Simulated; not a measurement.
{"formula": "K4PdO4", "space_group": "I4/m", "property": "relaxed structure and formation energy", "method": {"name": "r²SCAN", "program": "dft", "known_error": "On oxides and halides in our tests, it missed measured formation enthalpies by 0.07 eV per atom and volumes by 1% on average. Its competing phases and elements may have used any of our builds. Put on one zero, their energies agreed within 0.13 meV per atom in nine of ten, but about one magnetic run in fifty ended in another state."}, "notes": ["A learned potential took the relaxation's first steps, and DFT finished it. No distortion of lower symmetry was looked for, except any that an order of spins or orbitals brings, so the crystal may be unstable against one.", "The hull is built from a list of measured and predicted phases of these elements, in the same method. Most of those were relaxed by a learned potential and then loosely by DFT, which in a few left the potential's cell as it was.", "In our tests the cohesive energies of 22 transition metals missed by 0.4 eV per atom on average, and a compound carries its elements' errors in proportion.", "The states at the Fermi level are averaged over about 0.1 eV.", "The formation energy is relative to bcc K, fcc Pd (ferromagnetic in r²SCAN, unlike the real metal; the moments lower that metal by about 10 meV per Pd atom) and O₂ molecules.", "Our list of phases has no other structure of this formula, so none was compared.", "Without a U, r²SCAN can turn an insulating oxide or halide with moments into a metal.", "r²SCAN can give a metal moments that are too large, or that the real one lacks, and can choose the wrong order."], "caution": "Some of these results are doubtful; see the notes after them.", "structure": {"cell": {"a": 7.82, "c": 5.316}, "sites": [["K", "8h", 0.2043, 0.4081, 0], ["Pd", "2a", 0, 0, 0], ["O", "8h", 0.0763, 0.763, 0]], "relaxed_in": "r²SCAN", "before_relaxation": {"source": "a calculated one, made by putting other elements into a structure from the Materials Project or the Crystallography Open Database and relaxing it with the learned potential PET-OMat", "space_group": "I4/m", "cell": {"a": 8.069, "c": 5.345}, "sites": [["K", "8h", 0.2024, 0.3977, 0], ["Pd", "2a", 0, 0, 0], ["O", "8h", 0.0731, 0.7677, 0]]}}, "values": {"formation_energy_eV_per_atom": -1.143, "energy_above_hull_meV_per_atom": 42, "cohesive_energy_eV_per_atom": 3.24, "band_gap_eV": 0.0, "states_at_fermi_level_per_eV_per_atom": 0.52, "unenhanced_sommerfeld_coefficient_mJ_per_K2_per_mol_of_atoms": 1.22, "density_g_per_cm3": 3.34, "volume_Å3_per_atom": 18.06, "magnetic_order": "ferromagnetic", "kind_of_order_is_decided_in_this_method": true, "net_moment_μB_per_formula_unit": 2.0, "dimensions_of_bonding": 3, "is_polar": false, "nearest_neighbours_Å": {"Pd–O": 1.95, "K–O": 2.57}, "neighbours": {"K": "5 O at 2.57 to 2.95 Å", "Pd": "4 O at 1.95 Å [PdO₄ square]", "O": "1 Pd at 1.95 Å and 5 K at 2.57 to 2.95 Å"}, "shortest_distances_of_other_pairs_Å": {"K–K": 3.42, "K–Pd": 3.57}, "lowest_mixture_of_other_formulas": [{"formula": "K2PdO2", "space_group": "Immm", "share_of_atoms": 0.556, "formation_energy_eV_per_atom": -1.188, "structure_is_from": "the Materials Project"}, {"formula": "K2O2", "space_group": "Cmce", "share_of_atoms": 0.444, "formation_energy_eV_per_atom": -1.18, "structure_is_from": "the Materials Project"}], "energy_above_that_mixture_meV_per_atom": 42}, "notes_on_the_results": {"notes": ["The Pd ions lie on a symmetry axis and, by a rough count from the net moment, may have their d level partly filled. Uniform strains that split it led to no clearly lower state, but no run started from a Jahn–Teller distortion that alternates from ion to ion. So r²SCAN could have missed a gap that needs such a distortion, or an order of the orbitals or charges."]}, "run_times": {"relaxation_and_ground_state": ["r²SCAN single point, 6 runs (9 atoms): from 6 s (256 k-points, light settings) to 10 s (256 k-points, spin-polarised, light settings) on 4 vCPUs (Intel Xeon), summing to 46 s.", "r²SCAN single point, 7 runs (spin-polarised): from 6 s (18 atoms, 128 k-points, light settings) to 1.9 min (18 atoms, 384 k-points) on 16 vCPUs, summing to 5.2 min.", "r²SCAN relaxation, 2 runs (spin-polarised, 5 steps): 18 s (9 atoms, 256 k-points) and 37 s (18 atoms, 75 k-points) on 16 vCPUs (Intel Xeon).", "r²SCAN single point with band energies, 2 runs (9 atoms, 768 k-points, spin-polarised): 11 s (bands at 19 k-points) and 38 s (bands at 194 k-points) on 16 vCPUs (Intel Xeon).", "Together these used 1.9 vCPU-hours."]}}